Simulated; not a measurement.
{"material": "amorphous Ti₇₃Al₂₇ oxide", "family": "amorphous high-κ oxides", "design": {"base": "Ti", "second": "Al", "second_percent": 27, "third": null, "third_percent": 0, "fourth": null, "fourth_percent": 0, "nitrogen": 0}, "nominal_atomic_percent": {"Al": 9.42, "O": 65.1, "Ti": 25.48}, "method": "One cell of this glass, which learned potentials quenched from the melt and DFT then relaxed. One cell's values scatter about the glass's. Springs kept the hot anions from pairing. So fast a quench leaves more disorder than a real glass has, and the composition may really crystallise or unmix. VASP then calculated the cells in r²SCAN+rVV10 at one k-point, without spin. A learned potential proposes how the ions follow a strain or a field, and directions in which it slides are pinned. That can leave one cell's modulus a fifth too high. The moduli are Voigt's averages, an upper bound. Neighbours are counted within 1.32 times the cation's usual distance to its three nearest anions, and their means are over the cations. The mean bond length averages each kind of bond's median. The formation energy is from the elements' crystals and molecules, with no correction. The electrons' responses are plain r²SCAN's. The spectrum is of independent electrons on a finer mesh, with the empty bands raised by HSE06's shift. Tauc's line is fitted where α is 30,000 to 200,000 per cm, and no gap is given where it ends well below the cells' lowest transitions. The index is at 633 nm, from ε∞ in a finite field, with that spectrum's dispersion.", "check_against_measurements": {"summary": "Against measurements on dense films and bulk glasses of oxides and oxynitrides, this method's mean error, and its root-mean-square error in a change, were: density 1% low and 5% (45 cases); Young's modulus 18% low and 21% (29 cases); index 1% high and 3% (34 cases); dielectric constant κ 3% low and 37% (76 cases); Tauc gap 13% low and 23% (31 cases, and 1 with no value). Over amorphous materials of all sorts, they were 1% high and 2% for 50 bond lengths, and 1% high and 13% for 53 coordination numbers. No formation energy or thermal conductivity was compared.", "properties": {"density": {"bar": "met", "least_change_taken_as_resolved": "12%"}, "Young's modulus": {"bar": "missed, with an error in a change of 21% (23% among films), against a bar of 11% and 64% for predicting no change", "least_change_taken_as_resolved": "26%"}, "refractive index": {"bar": "missed, with an error in a change of 4.1% among films, against a bar of 3.5% and 19% for predicting no change", "least_change_taken_as_resolved": "7%"}, "dielectric constant κ": {"bar": "missed, with an error in a change of 37% (45% among films), against a bar of 15% and 90% for predicting no change", "least_change_taken_as_resolved": "57%"}, "Tauc gap": {"bar": "missed, with an error in a change of 23%, against a bar of 9% and 39% for predicting no change", "least_change_taken_as_resolved": "26%"}, "mean bond length": {"bar": "missed, with an error in a change of 2.7% among films, against a bar of 2% and 22% for predicting no change", "least_change_taken_as_resolved": "4%"}, "mean coordination number": {"bar": "missed, with an error in a change of 13% (15% among films), against a bar of 10% and 69% for predicting no change", "least_change_taken_as_resolved": "17%"}}}, "atoms_in_the_cell": {"Al": 8, "O": 64, "Ti": 26}, "density_g_per_cm3": 3.751, "youngs_modulus_gpa": 129.892, "mean_coordination": 5.529, "mean_bond_length_angstrom": 1.924, "formation_energy_ev_per_atom": -3.272, "static_dielectric_constant": 23.522, "refractive_index": 2.267, "tauc_gap_ev": 4.1, "bulk_modulus_gpa": 109.785, "shear_modulus_gpa": 49.851, "electronic_dielectric_constant": 4.863, "hse06_gap_between_levels_at_gamma_ev": 4.224, "failures": [], "structure_from_the_learned_potential": {"cubic_cell_side_angstrom": 10.329, "positions_angstrom": {"Al": [[6.651, 7.972, 6.983], [3.0, 8.516, 1.242], [10.209, 7.346, 1.283], [0.443, 9.8, 9.91], [3.605, 5.1, 5.554], [9.375, 2.943, 5.004], [4.538, 6.092, 3.03], [4.029, 8.076, 5.634]], "O": [[1.233, 4.914, 0.423], [8.549, 6.115, 4.161], [0.179, 2.461, 9.188], [9.235, 8.429, 2.41], [8.506, 6.334, 8.896], [7.926, 3.325, 4.009], [6.697, 6.471, 6.087], [0.785, 5.152, 3.526], [9.171, 1.873, 6.417], [5.839, 7.81, 8.496], [3.291, 4.839, 2.606], [8.122, 8.828, 7.508], [4.179, 5.44, 7.186], [5.344, 2.898, 2.571], [6.712, 6.876, 0.866], [4.818, 1.033, 0.627], [2.028, 9.732, 0.282], [1.18, 0.0, 3.178], [0.414, 7.785, 4.424], [4.579, 0.931, 4.814], [2.821, 1.87, 9.867], [3.429, 6.292, 9.537], [6.254, 5.835, 3.28], [8.973, 6.087, 1.365], [9.516, 6.633, 6.688], [1.069, 7.623, 8.017], [5.908, 5.397, 9.441], [3.671, 9.363, 2.658], [6.855, 8.554, 3.041], [9.329, 2.872, 1.526], [1.893, 5.782, 6.012], [8.326, 9.746, 5.135], [3.152, 1.918, 3.056], [7.848, 1.232, 8.778], [1.651, 7.289, 1.443], [7.124, 4.101, 1.181], [2.657, 4.029, 8.311], [7.596, 4.082, 6.567], [7.406, 1.457, 0.971], [10.317, 9.823, 8.186], [5.245, 4.217, 5.04], [5.624, 8.856, 5.791], [3.2, 7.798, 7.146], [5.212, 0.217, 8.587], [7.095, 9.392, 0.405], [9.946, 8.234, 10.121], [2.802, 9.303, 5.27], [0.369, 2.521, 3.871], [9.972, 4.356, 5.855], [9.923, 0.654, 0.525], [6.699, 0.759, 3.274], [1.65, 2.703, 1.51], [9.13, 0.55, 3.009], [6.723, 1.268, 6.24], [0.54, 5.082, 8.347], [4.21, 8.827, 10.265], [4.153, 6.999, 1.588], [2.562, 0.05, 7.921], [0.372, 9.982, 5.803], [8.294, 3.798, 9.037], [3.994, 6.635, 4.614], [5.547, 2.986, 8.194], [3.841, 4.013, 0.281], [2.887, 3.583, 4.869]], "Ti": [[6.456, 0.067, 4.944], [7.695, 6.924, 2.637], [0.075, 6.069, 5.0], [8.935, 2.315, 10.103], [2.994, 0.102, 3.803], [10.068, 9.432, 4.05], [6.419, 0.49, 9.92], [4.505, 2.658, 4.22], [0.151, 1.518, 2.135], [4.529, 4.414, 8.707], [7.235, 2.765, 2.361], [2.253, 6.07, 7.789], [9.491, 7.769, 8.288], [1.617, 3.403, 9.683], [7.711, 9.892, 2.112], [1.773, 9.128, 7.002], [2.752, 5.683, 0.9], [3.6, 0.169, 9.458], [3.723, 2.392, 1.197], [7.589, 5.441, 0.04], [7.159, 2.573, 7.499], [9.294, 4.944, 7.598], [1.763, 3.703, 3.316], [5.209, 7.25, 10.001], [9.14, 0.096, 6.757], [7.006, 5.146, 5.014]]}}, "structure_relaxed_by_dft": {"cubic_cell_side_angstrom": 10.322, "positions_angstrom": {"Al": [[6.62, 7.971, 6.987], [2.987, 8.528, 1.256], [10.203, 7.286, 1.254], [0.401, 9.795, 9.897], [3.584, 5.116, 5.539], [9.419, 2.929, 5.024], [4.557, 6.076, 3.028], [4.016, 8.089, 5.615]], "O": [[1.208, 4.942, 0.469], [8.553, 6.096, 4.142], [0.053, 2.6, 9.362], [9.234, 8.366, 2.384], [8.437, 6.336, 8.857], [7.948, 3.274, 4.041], [6.684, 6.49, 6.068], [0.789, 5.145, 3.515], [9.217, 1.897, 6.46], [5.798, 7.778, 8.482], [3.317, 4.817, 2.607], [8.073, 8.842, 7.516], [4.14, 5.447, 7.178], [5.432, 2.964, 2.55], [6.672, 6.788, 0.864], [4.821, 1.055, 0.624], [2.001, 9.732, 0.278], [1.235, 0.006, 3.184], [0.464, 7.772, 4.412], [4.663, 1.009, 4.823], [2.799, 1.884, 9.866], [3.389, 6.316, 9.533], [6.276, 5.775, 3.235], [8.94, 6.04, 1.324], [9.476, 6.657, 6.656], [1.045, 7.669, 7.965], [5.853, 5.363, 9.438], [3.701, 9.385, 2.654], [6.839, 8.528, 3.011], [9.312, 2.794, 1.722], [1.881, 5.779, 6.002], [8.349, 9.68, 5.104], [3.206, 1.935, 3.033], [7.77, 1.318, 8.901], [1.65, 7.296, 1.459], [7.346, 3.775, 0.839], [2.6, 4.047, 8.327], [7.569, 4.071, 6.491], [7.422, 1.311, 1.066], [10.251, 9.845, 8.18], [5.228, 4.257, 5.028], [5.611, 8.857, 5.784], [3.183, 7.815, 7.126], [5.198, 0.208, 8.588], [7.108, 9.305, 0.39], [9.948, 8.198, 10.093], [2.825, 9.355, 5.271], [0.425, 2.48, 3.921], [9.984, 4.364, 5.857], [9.875, 0.655, 0.529], [6.775, 0.793, 3.317], [1.65, 2.704, 1.523], [9.177, 0.474, 3.013], [6.873, 1.111, 6.36], [0.52, 5.187, 8.351], [4.208, 8.839, 10.277], [4.135, 6.997, 1.598], [2.532, 0.075, 7.929], [0.361, 9.994, 5.788], [8.249, 3.811, 8.86], [3.992, 6.647, 4.597], [5.502, 2.995, 8.096], [3.828, 4.036, 0.273], [2.893, 3.586, 4.86]], "Ti": [[6.486, 0.06, 4.972], [7.706, 6.899, 2.604], [0.097, 6.077, 4.977], [8.734, 2.441, 10.224], [3.029, 0.14, 3.798], [10.093, 9.422, 4.063], [6.393, 0.427, 9.936], [4.538, 2.718, 4.189], [0.187, 1.452, 2.101], [4.475, 4.395, 8.667], [7.279, 2.651, 2.431], [2.232, 6.107, 7.786], [9.458, 7.776, 8.256], [1.566, 3.427, 9.731], [7.747, 9.838, 2.091], [1.754, 9.16, 6.974], [2.752, 5.688, 0.924], [3.576, 0.175, 9.453], [3.717, 2.417, 1.171], [7.559, 5.4, 10.281], [7.166, 2.618, 7.522], [9.295, 4.954, 7.558], [1.748, 3.672, 3.33], [5.18, 7.236, 9.998], [9.08, 0.115, 6.73], [7.016, 5.164, 5.0]]}}, "run_times": ["melt and quench on the learned potential PET-MAD-S 1.6 (with VASP's single points, to correct its pressure), 6 runs (98 to 103 atoms): 7,047 to 8,374 s each on 4 vCPUs (AMD EPYC).", "r²SCAN+rVV10 relaxation in VASP, 6 runs (98 to 103 atoms): 592 to 7,464 s each on 16 vCPUs (AMD EPYC, Intel Xeon).", "r²SCAN response to a field in VASP, 4 runs (98 to 103 atoms): 1,098 to 1,716 s each on 16 vCPUs (AMD EPYC).", "r²SCAN+rVV10 force constants in VASP, 4 runs (98 to 103 atoms): 522 to 2,544 s each on 16 vCPUs (AMD EPYC, Intel Xeon).", "r²SCAN+rVV10 elastic constants in VASP, 5 runs (98 to 103 atoms): 2,195 to 3,180 s each on 16 vCPUs (AMD EPYC).", "HSE06 levels in VASP, 4 runs (98 to 103 atoms): 186 to 280 s each on 16 vCPUs (AMD EPYC).", "r²SCAN optical spectrum in VASP, 4 runs (98 to 103 atoms): 515 to 836 s each on 16 vCPUs (AMD EPYC)."]}